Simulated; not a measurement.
{"formula": "SrAcB12", "space_group": "Fm-3m", "property": "orbital make-up of the electronic states", "method": {"name": "r²SCAN, with Löwdin's projections of the states", "program": "our DFT code", "known_error": "In our tests on 61 crystals, our DFT code and VASP agreed within 0.05 eV on a centre and 1 point on a share nine times in ten, but another choice of orbitals often changes a share by 10 to 60% of itself, and typically moves a centre by 0.1 eV, or by 0.3 for an early metal's d and 0.7 for a metal's p."}, "notes": ["Our DFT code projects the states on free atoms' orbitals, made orthogonal by Löwdin's method, and our own script averages over energy, so counts and shares are approximate.", "A shell's centre is the mean energy of the middle 80% of its filled states, over all its element's atoms, and its marks are the means around their 10% and 90% points. Its count includes its share of the bonds, so a formally empty shell has one too.", "Energies are from the Fermi level, and states are counted down to −12 eV, or −17 for Ac 6d and B 2p. A shell may have gaps between its marks, so its centre is a mean and needn't be a level. Weight in a distant band can pull a mark far out, and the centre too.", "Densities of states are of both spins, and are converged to about 5%, except beside narrow peaks and in dips. Those at the Fermi level are averaged over about 0.1 eV, so beside a steep edge they take in its tail.", "The rest of the states lies in shells that aren't named, such as most elements' outer s, or in no orbital, as between the atoms. Most metals' empty p shells aren't projected on, so their neighbours' counts and shares take in part of that weight.", "The empty d shell of Sr is projected on for the shares, and not for the counts.", "The d shells of Sr and Ac are wide enough to take in part of the neighbours' states, so their weight in the filled states and at the Fermi level can be too high.", "The f shell of Ac is empty in the free atom, so its count is mixed in from other states, and its weight in the filled states and at the Fermi level depends much on the projection.", "The values leave out spin–orbit coupling."], "structure": {"cell": {"a": 8.388}, "sites": [["Sr", "4a", 0, 0, 0], ["Ac", "4b", 0.5, 0.5, 0.5], ["B", "48g", 0.101, 0.25, 0.25]], "relaxed_in": "r²SCAN", "starting_structure": "a calculated one from the Alexandria database"}, "values": {"filled_shells": {"Ac 6d": {"electrons_per_atom": 1.7, "centre_eV": -5.32, "lower_mark_eV": -10.9, "upper_mark_eV": -0.6}, "Ac 5f": {"electrons_per_atom": 0.5, "centre_eV": -4.78, "lower_mark_eV": -9.5, "upper_mark_eV": -1.5}, "B 2p": {"electrons_per_atom": 2.5, "centre_eV": -5.57, "lower_mark_eV": -12.2, "upper_mark_eV": -2.6}}, "states_at_the_fermi_level_per_eV_per_atom": 0.068, "mean_states_per_eV_per_atom_in_ranges_from_the_fermi_level": {"−1.5 to 0 eV": 0.048, "−0.3 to 0 eV": 0.072, "0 to 0.3 eV": 0.073, "0 to 1.5 eV": 0.11}, "shares_at_the_fermi_level_percent": {"B 2p": 54, "Ac 6d": 27, "Sr 4d": 11, "Ac 5f": 6, "the rest": 3}, "states_at_the_fermi_level_per_eV_per_atom_of_its_element": {"Sr 4d": 0.1, "Ac 6d": 0.25, "Ac 5f": 0.058, "B 2p": 0.042}}, "ground_state": {"method": "r²SCAN", "program": "our DFT code", "energy_above_hull_meV_per_atom": 0, "magnetic_order": "none"}, "notes_on_the_results": {"notes": ["Within 1.5 eV of the Fermi level the density of states, per eV and atom and averaged over about 0.1 eV, is highest (0.16) at the upper end of that range. Within 1.5 eV of the Fermi level it is lowest (0.027) at −1.30 eV."]}, "run_times": {"this_property": ["Our DFT code, r²SCAN single point with density of states, 2 runs (14 atoms, 8×8×8 k-mesh, 14×14×14 k-mesh for the density of states): 5 to 6 s each on 16 vCPUs (AMD EPYC).", "Of these, the runs added for the analysis of the shells (methods run: r²SCAN) used 80 vCPU-seconds.", "Of these, the runs added for the analysis of the Fermi level (methods run: r²SCAN) used 96 vCPU-seconds.", "A calculation may also rest on runs that weren't added for it."]}}